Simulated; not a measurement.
{"formula": "TlMoF4", "space_group": "C2/c", "property": "orbital make-up of the electronic states", "method": {"name": "r²SCAN+U (U = 2.7 eV on Mo), with Löwdin's projections of the states", "program": "our DFT code", "known_error": "In our tests on eleven compounds of Cr to Ni, VASP's U, which acts on other orbitals than our DFT code's, gave the d states 1 to 9 points more of the valence edge, in one made the lowest empty state another band's, and moved the d states' centre up by up to 0.4 eV and the anion's p down by up to 0.6 in the five where those were compared, while another choice of orbitals often changes a share by 10 to 60% of itself."}, "notes": ["Our DFT code projects the states on free atoms' orbitals, made orthogonal by Löwdin's method, and our own script averages over energy, so counts and shares are approximate.", "A shell's centre is the mean energy of the middle 80% of its filled states, over all its element's atoms, and its marks are the means around their 10% and 90% points. Its count includes its share of the bonds, so a formally empty shell has one too.", "What a shell has below the lowest energy that is counted, as in the 2s bands of N, O and F, is left out, so its count can be short.", "Energies are from the valence-band top, and states are counted down to −12 eV, or −17 for Tl 6s. A shell may have gaps between its marks, so its centre is a mean and needn't be a level. Weight in a distant band can pull a mark far out, and the centre too.", "The U lowers the filled states of the shell that it acts on and raises the empty ones, so these figures depend on its size.", "The shares of the highest filled and the lowest empty state are means over any states that are degenerate with them. Those within 0.3 eV can differ, since a flatter band nearby can outweigh that state.", "The rest of the states lies in shells that aren't named, such as most elements' outer s, or in no orbital, as between the atoms. Most metals' empty p shells aren't projected on, so their neighbours' counts and shares take in part of that weight.", "These states are calculated without spin–orbit coupling, which would split Tl 6p.", "The remaining notes are on the crystal's structure and ground state.", "The gap in r²SCAN+U may be too narrow, but a U on Mo or W can also open a gap in a crystal that is really a metal.", "r²SCAN+U can choose the wrong magnetic order, or give one to a crystal that really has none."], "structure": {"cell": {"a": 13.751, "b": 5.278, "c": 5.716, "beta": 107.74}, "sites": [["Tl", "4e", 0, 0.2276, 0.25], ["Mo", "4c", 0.25, 0.25, 0], ["F", "8f", 0.1054, 0.3821, 0.9422], ["F", "8f", 0.2053, 0.0658, 0.6614]], "relaxed_in": "r²SCAN+U (U = 2.7 eV on Mo)", "starting_structure": "a calculated one, made by putting other elements into a structure from the Materials Project or the Crystallography Open Database and relaxing it with the learned potential PET-OMat"}, "values": {"filled_shells": {"Tl 6s": {"electrons_per_atom": 1.8, "centre_eV": -2.78, "lower_mark_eV": -5.8, "upper_mark_eV": -1.2}, "Tl 6p": {"electrons_per_atom": 0.5, "centre_eV": -3.82, "lower_mark_eV": -5.8, "upper_mark_eV": -1.2}, "Mo 4d": {"electrons_per_atom": 3.8, "centre_eV": -2.51, "lower_mark_eV": -6.2, "upper_mark_eV": -0.1}, "F 2p": {"electrons_per_atom": 5.6, "centre_eV": -4.42, "lower_mark_eV": -6.1, "upper_mark_eV": -2.7}}, "shares_within_0.3_eV_of_the_valence_band_top_percent": {"Mo 4d": 64, "F 2p": 31, "Tl 6s": 2, "Tl 6p": 1, "the rest": 2}, "shares_within_0.3_eV_of_the_conduction_band_bottom_percent": {"Tl 6p": 57, "Mo 4d": 24, "F 2p": 3, "Tl 6s": 1, "the rest": 15}, "shares_of_the_highest_filled_state_percent": {"Mo 4d": 52, "F 2p": 31, "Tl 6s": 13, "Tl 6p": 1, "the rest": 2}, "shares_of_the_lowest_empty_state_percent": {"Tl 6p": 64, "Mo 4d": 6, "F 2p": 1, "the rest": 29}}, "ground_state": {"method": "r²SCAN+U", "program": "our DFT code", "energy_above_hull_meV_per_atom": 0, "magnetic_order": "antiferromagnetic"}, "run_times": {"this_property": ["Our DFT code, r²SCAN+U single point with density of states (12 atoms, 5×5×5 k-mesh, 1,440-point k-mesh for the density of states, spin-polarised): 2.6 min on 16 vCPUs (Intel Xeon)."]}}